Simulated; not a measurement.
{"formula": "Ni2Se2BrCl", "space_group": "Pmm2", "property": "plasma frequency and Fermi velocity", "method": {"name": "r²SCAN+rVV10", "program": "The DFT code and BoltzTraP2 26.3.1", "known_error": "In our tests on 28 metals, its plasma frequencies missed the measured ones by 13% in the median and were mostly too high, most of all in the magnets Fe and FeSn, at 1.7 and 2.6 times the measured."}, "notes": ["BoltzTraP2 interpolated the bands from 267 irreducible k-points. The sums over the Fermi surface are at 300 K, without spin–orbit coupling, averaged over magnetic domains. The plasma frequency is Drude's, unscreened. All electrons are taken to have one mean free path λ, which isn't calculated. Correlations that make electrons heavier are left out.", "These are the figures of the magnetic order that is given, and can change much with that order.", "The remaining notes are on the crystal's structure and ground state.", "Without a U, r²SCAN+rVV10 can turn an insulating oxide or halide with moments into a metal.", "r²SCAN+rVV10 can give a metal moments that are too large, or that the real one lacks, and can choose the wrong order."], "values": {"plasma_frequency_eV": 2.38, "rms_fermi_velocity_1e5_m_per_s": 3.49, "resistivity_times_mean_free_path_1e-16_ohm_m2": 34.4, "lowest_plasma_frequency_eV": 1.38, "highest_plasma_frequency_eV": 3.31, "resistivity_times_mean_free_path_along_best_axis_1e-16_ohm_m2": 22.9, "resistivity_times_mean_free_path_along_worst_axis_1e-16_ohm_m2": 62.6}, "structure": {"cell": {"a": 3.371, "b": 5.071, "c": 7.061}, "sites": [["Ni", "1a", 0, 0, 0], ["Ni", "1d", 0.5, 0.5, 0.2609], ["Se", "1b", 0, 0.5, 0.0317], ["Se", "1c", 0.5, 0, 0.2296], ["Br", "1b", 0, 0.5, 0.5002], ["Cl", "1c", 0.5, 0, 0.7835]], "relaxed_in": "r²SCAN+rVV10", "starting_structure": "a calculated one, made by putting other elements into a structure from the Materials Project or the Crystallography Open Database and relaxing it with the learned potential PET-OMat"}, "ground_state": {"method": "r²SCAN+rVV10", "program": "dft", "energy_above_hull_meV_per_atom": 109, "magnetic_order": "antiferromagnetic"}, "notes_on_the_results": {"notes": ["The plasma frequency is 3.31 eV along b, 2.04 along a and 1.38 along c, with a root mean square of 2.38. On their own k-mesh, these sums have 0.36 states per eV and atom at the Fermi level.", "The resistivity times λ is 22.9 × 10⁻¹⁶ Ω m² along b, 36.1 along a and 62.6 along c, with a harmonic mean of 34.4."]}, "run_times": {"this_property": ["r²SCAN+rVV10 single point with band energies, 3 runs (12 atoms, 384 k-points, spin-polarised): from 39 s (bands at 96 k-points) to 91 s (bands at 320 k-points) on 16 vCPUs (AMD EPYC), summing to 3.4 min.", "BoltzTraP2, band interpolation and Boltzmann transport, 2 runs (12 atoms, 12 bands): 3 s (96 irreducible k-points) and 3 s (267 irreducible k-points) on 4 vCPUs (Intel Xeon).", "Together these used 54 vCPU-minutes."]}}